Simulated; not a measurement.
{"formula": "NaFe3Al6Si6O21(BO3)3F", "space_group": "R3m", "property": "refractive index and optical absorption", "method": {"name": "r²SCAN+U by independent particles, moved to HSE06's gap, without excitons, local fields, phonons or spin–orbit coupling", "program": "dft", "known_error": "We have no test on magnets, and in our tests on 54 other crystals with direct gaps over 1.2 eV, it missed the refractive index measured below the gap by 3% on average."}, "notes": ["In a magnet one shift for all transitions is crude, and those within an ion's own shell, which colour many such crystals, are missing. Its magnetic order, with its orbitals, has less symmetry than the given structure, and so adds to any difference between polarisations. Domains, or warmth, would average that part out.", "The onsets share the error of HSE06's gap. In our tests on 44 magnetic insulators of 3d metals, HSE06 missed the measured gap, mostly an edge of absorption, by 0.7 eV on average, and was usually too wide.", "Coordinates of k are in the reciprocal axes of the conventional cell.", "The remaining notes are on the crystal's structure and ground state.", "In our tests on oxides, the gap in r²SCAN with a U missed measured ones by 0.5 eV on average, and was about as often too wide as too narrow.", "r²SCAN+U can choose the wrong magnetic order, or give one to a crystal that really has none."], "caution": "Some of these results are doubtful; see the notes after them.", "values": {"refractive_index_at_long_wavelengths": 1.68, "electronic_permittivity": 2.83, "refractive_index_at_589_nm": 1.7, "refractive_index_at_589_nm_by_polarisation": {"across c": 1.73, "along c": 1.65}, "birefringence_at_long_wavelengths": 0.067, "birefringence_at_589_nm": 0.076, "abbe_number": 39, "onset_of_direct_absorption_at_1_per_μm_eV": 4.11, "onset_above_band_gap_eV": 0.24, "onset_of_direct_absorption_at_10_per_μm_eV": 4.25, "direct_absorption_at_589_nm_per_μm": 0, "efficiency_of_an_ideal_solar_cell_0.5_μm_thick_by_direct_absorption_percent": 0.0}, "measured": ["Measured: refractive index 1.735 (buergerite (tourmaline), at 589 nm, in the basal plane).", "Measured: refractive index 1.655 (buergerite, at 589 nm, along c)."], "structure": {"cell": {"a": 15.879, "c": 7.199}, "sites": [["Na", "3a", 0, 0, 0.0031], ["Fe", "9b", 0.0687, 0.9313, 0.604], ["Al", "18c", 0.0338, 0.4076, 0.2804], ["Si", "18c", 0.0007, 0.1919, 0.2194], ["B", "9b", 0.2226, 0.7774, 0.4327], ["O", "9b", 0.0907, 0.9093, 0.1373], ["O", "9b", 0.1335, 0.8665, 0.6949], ["O", "9b", 0.2393, 0.7607, 0.8092], ["O", "9b", 0.2726, 0.7274, 0.403], ["O", "18c", 0.0047, 0.1939, 0.4434], ["O", "18c", 0.0465, 0.3808, 0.8091], ["O", "18c", 0.1235, 0.3967, 0.4448], ["F", "3a", 0, 0, 0.4463]], "relaxed_in": "r²SCAN+U (U = 2.5 eV on Fe)", "starting_structure": "a calculated one from the Materials Project"}, "ground_state": {"method": "r²SCAN+U", "program": "dft", "energy_above_hull_meV_per_atom": 14, "magnetic_order": "ferrimagnetic", "kind_of_order_is_decided_in_this_method": false}, "notes_on_the_results": {"notes": ["Every transition is moved up by 1.17 eV, which makes the least direct gap 3.96 eV, as in HSE06. The band gap in HSE06 is 3.87 eV, and without a phonon or the flip of a spin nothing is absorbed between the two.", "The transition across r²SCAN+U's least direct gap, at a point near k = (0, 0.35, 0.47), is forbidden or nearly so: its Kane energy 2|p|²/m is under 0.01 eV. No transition at that point up to 3.0 eV higher has a mean Kane energy of 1 eV.", "Some polarisation reaches 1 per μm at 4.07 eV, and at 4.29 eV all of them do, a spread of 0.22 eV. By axis, it is first reached at 4.09 eV across c and 4.29 eV along c.", "Up to 11 eV, the mean ε₂, smoothed by 0.1 eV, has peaks of 0.73 at 4.4 eV and 1.3 at 6.8 eV.", "The order of its spins splits polarisations that the given structure makes alike, so the spread of the onsets is unsure, and the birefringence may owe something to that order.", "The remaining notes are on the crystal's structure and ground state.", "The magnetic order is undecided, since the lowest states are too close to rank with confidence.", "A non-collinear magnetic order, of which none was calculated, is likely to be lower."]}, "run_times": {"this_property": ["HSE06 single point with band energies (50 atoms, 16 k-points, bands at 3 k-points, spin-polarised): 3.3 min on 16 vCPUs (AMD EPYC).", "r²SCAN+U single point with independent-particle optics (50 atoms, 128 k-points, 290 bands, k·p interpolation between the k-points, spin-polarised): 5.6 min on 16 vCPUs (AMD EPYC).", "r²SCAN+U single point with independent-particle optics (50 atoms, 128 k-points, 1 k-point for the optics, 86 empty bands, spin-polarised): 4.7 min on 16 vCPUs (AMD EPYC).", "Together these used 3.6 vCPU-hours."]}}